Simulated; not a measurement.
{"formula": "Pd3PtAg4", "space_group": "Immm", "property": "orbital make-up of the electronic states", "method": {"name": "r²SCAN, with Löwdin's projections of the states", "program": "our DFT code", "known_error": "In our tests on 61 crystals, our DFT code and VASP agreed within 0.05 eV on a centre and 1 point on a share nine times in ten, but another choice of orbitals often changes a share by 10 to 60% of itself, and typically moves a centre by 0.1 eV, or by 0.3 for an early metal's d and 0.7 for a metal's p."}, "notes": ["Our DFT code projects the states on free atoms' orbitals, made orthogonal by Löwdin's method, and our own script averages over energy, so counts and shares are approximate.", "A shell's centre is the mean energy of the middle 80% of its filled states, over all its element's atoms, and its marks are the means around their 10% and 90% points. Its count includes its share of the bonds, so a formally empty shell has one too.", "Energies are from the Fermi level, and states are counted down to −12 eV. A shell may have gaps between its marks, so its centre is a mean and needn't be a level. Weight in a distant band can pull a mark far out, and the centre too.", "Densities of states are of both spins, and are converged to about 5%, except beside narrow peaks and in dips. Those at the Fermi level are averaged over about 0.1 eV, so beside a steep edge they take in its tail.", "The rest of the states lies in shells that aren't named, such as most elements' outer s, or in no orbital, as between the atoms. Most metals' empty p shells aren't projected on, so their neighbours' counts and shares take in part of that weight.", "These states are calculated without spin–orbit coupling, which would split Pt 5d."], "values": {"filled_shells": {"Pd 4d": {"electrons_per_atom": 9.4, "centre_eV": -2.21, "lower_mark_eV": -4.5, "upper_mark_eV": -0.8}, "Pt 5d": {"electrons_per_atom": 9.1, "centre_eV": -2.5, "lower_mark_eV": -5.0, "upper_mark_eV": -0.8}, "Ag 4d": {"electrons_per_atom": 9.9, "centre_eV": -4.44, "lower_mark_eV": -5.8, "upper_mark_eV": -2.5}}, "states_at_the_fermi_level_per_eV_per_atom": 0.47, "mean_states_per_eV_per_atom_in_ranges_from_the_fermi_level": {"−1.5 to 0 eV": 1.24, "−0.3 to 0 eV": 0.48, "0 to 0.3 eV": 0.38, "0 to 1.5 eV": 0.3}, "shares_at_the_fermi_level_percent": {"Pd 4d": 54, "Pt 5d": 18, "Ag 4d": 4, "the rest": 24}, "states_at_the_fermi_level_per_eV_per_atom_of_its_element": {"Pd 4d": 0.68, "Pt 5d": 0.67, "Ag 4d": 0.035}}, "structure": {"cell": {"a": 2.873, "b": 4.724, "c": 18.998}, "sites": [["Pd", "2a", 0, 0, 0], ["Pd", "4i", 0, 0, 0.2499], ["Pt", "2c", 0.5, 0.5, 0], ["Ag", "4j", 0.5, 0, 0.1255], ["Ag", "4j", 0.5, 0, 0.3742]], "relaxed_in": "r²SCAN", "starting_structure": "a calculated one from the Alexandria database"}, "ground_state": {"method": "r²SCAN", "program": "our DFT code", "energy_above_hull_meV_per_atom": 48, "magnetic_order": "none"}, "notes_on_the_results": {"notes": ["Within 1.5 eV of the Fermi level the density of states, per eV and atom and averaged over about 0.1 eV, is highest (2.10) at −1.10 eV. Within 1.5 eV of the Fermi level it is lowest (0.24) at the upper end of that range."]}, "run_times": {"this_property": ["Our DFT code, r²SCAN single point with density of states (8 atoms, 12×12×12 k-mesh, 23×23×23 k-mesh for the density of states): 82 s on 16 vCPUs (AMD EPYC)."]}}